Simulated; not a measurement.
{"formula": "LiTaO3", "space_group": "R3c", "property": "point defect", "of": {"defect": "interstitial H"}, "method": {"name": "DD-RSH-CAM supercell at one k-point, with the atoms relaxed from where r²SCAN left them after a search in PBEsol, and corrected for its size, with r²SCAN's changes of energy in a larger supercell of 190 atoms", "program": "VASP 6.6.1, with our DFT code for the band gap and the permittivities, and pydefect 0.10.1 for the correction", "known_error": "Hydrogen's levels were 0.13 eV from measured ones on average in eight semiconductors, though in wide gaps it came out deep where a shallow state is also seen; those tests had no larger supercell and no relaxation in the hybrid."}, "notes": ["Charges from +1 to −1 were calculated, in a supercell of 80 atoms whose images lie 10.3 Å apart. There, at one mean-value k-point, away from Γ, VASP relaxed 15 defect structures with PBEsol, and then, with r²SCAN, the best at each charge that the defect held. A relaxation stops, often at its first step in the second functional, once it is predicted to gain under 4 meV more in the first or 8 meV in the second, and that gain is counted. One that runs out of steps may have up to 50 meV left. The size correction (after Kumagai and Oba) uses a static permittivity of 33 to 39 by axis.", "VASP then relaxed the perfect cell and four of the defect's structures in DD-RSH-CAM, on the same lattice. The perfect cell's atoms moved by up to 0.04 Å, which gained 0.32 eV, and the defect's structures were given the same moves beforehand. The valence-band top is the perfect cell's highest level, moved by r²SCAN's step from its k-point to the true top. The gap of 6.68 eV is DD-RSH-CAM's by our DFT code on r²SCAN's structure, plus the 0.10 eV by which relaxing widened it at the cell's k-point. These values leave out spin–orbit coupling, which narrows the ground state's gap by 0.13 eV. DD-RSH-CAM's share of exact exchange falls from 100% at short range to 22% at long range, which is the inverse of the crystal's electronic permittivity, and is half way between at 0.3 Å. Where a band edge is made of d levels whose shell isn't full, DD-RSH-CAM's gap can be far too wide: by 1 to 3 eV in the monoxides from MnO to NiO (Liu et al., 2020, J. Phys.: Condens. Matter 32, 015502). In our tests it is 0.7 eV too wide in TiO₂, whose shell is empty, and in LiCoO₂, whose cobalt has no moment, it is 6.5 eV where HSE06 gives 4.2.", "Only its likeliest places were calculated, so a lower one may have been missed. Only the nearest neighbours are listed, so longer bonds may be left out.", "The remaining notes are on the crystal's structure and ground state.", "In a wide-gap oxide of Ti, V, Nb, Ta, Mo or W, the gap in r²SCAN is typically 0 to 15% below the measured edge of absorption, by our tests.", "With spin–orbit coupling a gap in r²SCAN is usually too narrow, so it needn't be nearer the real one than the gap without."], "caution": "The crystal's structure or ground state is in some doubt; see the notes after the results.", "structure": {"cell": {"a": 5.136, "c": 13.8}, "sites": [["Li", "6a", 0, 0, 0], ["Ta", "6a", 0, 0, 0.2168], ["O", "18b", 0.0471, 0.3437, 0.2856]], "relaxed_in": "r²SCAN", "starting_structure": "a measured one from the Crystallography Open Database"}, "values": {"host_band_gap_eV": 6.68, "stable_charges": [1, -1], "transition_levels": [{"charges": "+1/-1", "above_valence_band_eV": 5.53, "below_conduction_band_eV": 1.16}]}, "ground_state": {"method": "r²SCAN", "program": "our DFT code", "energy_above_hull_meV_per_atom": 0, "magnetic_order": "none"}, "notes_on_the_results": {"notes": ["With r²SCAN, VASP also relaxed the states that are stable or nearly so in a larger supercell, of 190 atoms whose images lie 13.7 Å apart, and corrected them likewise. That changed their energies by +0.02 eV at +1, −0.01 eV at 0 and −0.01 eV at −1. DD-RSH-CAM wasn't run in that cell, and its energies at those charges are given the same changes.", "As the Fermi level rises through the gap, the defect's charge goes from +1 to −1. (+1/−1) lies 5.53 eV above the valence-band top and 1.16 eV below the conduction-band bottom. It takes more than one electron at once (negative U), and there the charge 0 lies 0.29 eV higher.", "Counting from the valence-band top, the study from r²SCAN's energies, in HSE06's gap of 5.4 eV, has (+1/−1) at 4.58 eV. That puts (+1/−1) 0.81 eV below HSE06's conduction-band bottom.", "At a charge of +1, it has 1 O at 0.97 Å, and one Li atom has moved 1.0 Å away from it. At a charge of −1, it has 1 Ta at 1.68 Å and 1 Li at 1.90 Å.", "The defect's own relaxation in DD-RSH-CAM gained 0.06 eV at +1, 0.06 eV at 0 and 0.02 eV at −1.", "From H₂ gas at 1000 K and 1 bar, whatever else that would form, H⁺ costs −3.56 eV with the Fermi level at the valence-band top.", "The following capture's numbers are only for information, and aren't settled, since one of its two states isn't counted as stable. At a charge of −1 the defect can capture a hole from the valence-band top, which frees 5.24 eV. The atoms then rearrange, by 6.9 amu^½ Å in mass-weighted distance, and give 3.27 eV to phonons, so the emission peaks at 1.96 eV. Of that relaxation, 0.41 eV is the correction for the cell's size, mostly for the ions' polarisation beyond it. The motion and its forces are only those within the cell. An atom moves by 1.5 Å or more, so that distance is too long if a like site lies nearer. By the forces that set off that motion, the phonons' mean energy is 77 meV, and so the Huang–Rhys factor is 43. That makes the band 1.18 eV wide at half its height in the cold, and 1.24 eV at 300 K. The two states' parabolas cross 0.29 eV up, which is the classical barrier to capture without light. Any error in DD-RSH-CAM's gap passes into these energies. This capture is at the level (0/−1), 5.24 eV above the valence-band top and 1.45 eV below the conduction-band bottom. That isn't among the levels above, since the state at a charge of 0 misses being stable by 0.29 eV where it comes nearest. In that state, with one unpaired electron and 50% of the atoms' spin on one Ta, it has 1 O at 0.97 Å, and one Li atom has moved 1.0 Å away from it.", "The remaining notes are on the crystal's structure and ground state.", "Learned potentials relaxed some other structures of this formula and put them higher, and DFT didn't calculate them, so one may still be lower."]}, "run_times": {"this_property": ["Our DFT code, r²SCAN DFPT permittivity and Born charges with their ground state (10 atoms, 108 k-points, 108-point k-mesh for the density and further k-points of its own for the field's response): 15 s on 4 vCPUs (AMD EPYC 7R43).", "Our DFT code, RPA@r²SCAN dielectric matrix at one q-point with its ground state (10 atoms, 4 k-points, 943 empty bands, 150 eV screening cutoff): 4 s on 16 vCPUs (AMD EPYC).", "Our DFT code, DD-RSH-CAM single point (10 atoms, 4×4×4 k-mesh): 23 s on 16 vCPUs (Intel Xeon).", "Our DFT code, DD-RSH-CAM's screened stand-in single point with band energies (10 atoms, 4×4×4 k-mesh, bands at 3 k-points): 14 s on 16 vCPUs (AMD EPYC).", "Our DFT code, r²SCAN single point (10 atoms, 108 k-points): 4 s on 4 vCPUs (Intel Xeon 6975P-C).", "Our DFT code, HSE06 single point with band energies (10 atoms, 4×4×4 k-mesh, bands at 3 k-points): 14 s on 16 vCPUs (Intel Xeon).", "Our DFT code, r²SCAN single point with band energies (10 atoms, 6×6×6 k-mesh, bands at 4 k-points): 6 s on 4 vCPUs (AMD EPYC 9R45).", "Our DFT code, r²SCAN DFPT Γ-point phonons, permittivity and Born charges with their ground state (10 atoms, 108 k-points, 108-point k-mesh for the density and further k-points of its own for the field's response): 42 s on 4 vCPUs (Intel Xeon Platinum 8259CL).", "pydefect, finite-size charge corrections, 25 runs: 2 to 4 s each on 4 vCPUs, summing to 55 s.", "Its runs, timed or not, include those on the perfect crystal, and the semilocal search for the defect's structures."]}}